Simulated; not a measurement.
{"formula": "La2Au4Al3Si", "space_group": "P-4m2", "property": "relaxed structure and formation energy", "method": {"name": "r²SCAN", "program": "our DFT code", "known_error": "On alloys and other crystals with few anions or none in our tests, it missed measured formation enthalpies by 0.05 eV per atom and volumes by 1.5% on average. Its competing phases and elements may have used any of our builds. Put on one zero, their energies agreed within 0.13 meV per atom in nine of ten, but about one magnetic run in fifty ended in another state."}, "notes": ["A learned potential took the relaxation's first steps, and DFT finished it. No distortion of lower symmetry was looked for, except any that an order of spins or orbitals brings, so the crystal may be unstable against one.", "The values with spin–orbit coupling rest on a further run, with no atom moved. All the others leave it out. In our tests on six compounds, our DFT code and VASP differed by 0.01 eV per atom on average in the coupling's effect on the formation energy.", "The hull is built from a list of measured and predicted phases of these elements, in the same method. Most of those were relaxed by a learned potential and then loosely by DFT, which in a few left the potential's cell as it was.", "In our tests the cohesive energies of 22 transition metals missed by 0.4 eV per atom on average, and a compound carries its elements' errors in proportion.", "The states at the Fermi level are averaged over about 0.1 eV.", "A label such as Au1 counts that element's sites, in the structure's order.", "The formation energy is relative to double hcp La, fcc Au, fcc Al and diamond Si.", "Our list of phases has no other structure of this formula, so none was compared."], "structure": {"cell": {"a": 4.445, "c": 10.358}, "sites": [["La", "2g", 0, 0.5, 0.254], ["Au", "1a", 0, 0, 0], ["Au", "1b", 0.5, 0.5, 0], ["Au", "2g", 0, 0.5, 0.6233], ["Al", "1c", 0.5, 0.5, 0.5], ["Al", "2g", 0, 0.5, 0.8705], ["Si", "1d", 0, 0, 0.5]], "relaxed_in": "r²SCAN", "before_relaxation": {"source": "a calculated one from the Alexandria database", "space_group": "P-4m2", "cell": {"a": 4.48, "c": 10.356}, "sites": [["La", "2g", 0, 0.5, 0.2539], ["Au", "1a", 0, 0, 0], ["Au", "1b", 0.5, 0.5, 0], ["Au", "2g", 0, 0.5, 0.6235], ["Al", "1c", 0.5, 0.5, 0.5], ["Al", "2g", 0, 0.5, 0.8702], ["Si", "1d", 0, 0, 0.5]]}}, "values": {"formation_energy_eV_per_atom": -0.775, "energy_above_hull_meV_per_atom": 40, "cohesive_energy_eV_per_atom": 4.47, "band_gap_eV": 0.0, "states_at_fermi_level_per_eV_per_atom": 0.51, "unenhanced_sommerfeld_coefficient_mJ_per_K2_per_mol_of_atoms": 1.21, "density_g_per_cm3": 9.53, "volume_Å3_per_atom": 20.47, "magnetic_order": "none", "formation_energy_with_spin_orbit_eV_per_atom": -0.809, "band_gap_with_spin_orbit_eV": 0.0, "states_at_fermi_level_with_spin_orbit_per_eV_per_atom": 0.48, "dimensions_of_bonding": 3, "is_polar": false, "nearest_neighbours_Å": {"Au–Al": 2.56, "Au–Si": 2.56, "La–Al": 3.38}, "neighbours": {"La": "6 Al (2 at 3.38 and 4 at 3.40 Å), 2 Si at 3.38 Å and 8 Au (4 at 3.39 and 4 at 3.44 Å)", "Au1 and Au2": "4 Al at 2.60 Å, 4 Au at 3.14 Å and 4 La at 3.44 Å [distorted cuboctahedron]", "Au3": "3 Al at 2.56 Å, 2 Si at 2.56 Å and 4 La at 3.39 Å", "Al1": "4 Au at 2.56 Å, 4 Si at 3.14 Å and 4 La at 3.38 Å", "Al2": "5 Au (1 at 2.56 and 4 at 2.60 Å) and 4 La at 3.40 Å", "Si": "4 Au at 2.56 Å, 4 Al at 3.14 Å and 4 La at 3.38 Å"}, "lowest_mixture_of_other_formulas": [{"formula": "LaAu2Al2", "space_group": "P4/nmm", "share_of_atoms": 0.5, "formation_energy_eV_per_atom": -0.83, "structure_is_by_analogy": true}, {"formula": "LaAu2AlSi", "space_group": "P4/nmm", "share_of_atoms": 0.5, "formation_energy_eV_per_atom": -0.8, "structure_is_by_analogy": true}], "energy_above_that_mixture_meV_per_atom": 40}, "notes_on_the_results": {"notes": ["No lower state came from starting with parallel or opposed spins."]}, "run_times": {"relaxation_and_ground_state": ["The learned potential PET-MAD, first guess at the structure, which DFT may not use (10 atoms): 12 s on 4 vCPUs (Intel Xeon).", "Our DFT code, r²SCAN single point, 8 runs (10 atoms): from 13 s (192 k-points, light settings) to 39 s (192 k-points, spin-polarised, light settings) on 4 vCPUs (AMD EPYC), summing to 3.3 min.", "Our DFT code, r²SCAN single point, 4 runs (20 atoms, spin-polarised, light settings): from 16 s (98 k-points) to 31 s (96 k-points) on 16 vCPUs (AMD EPYC), summing to 86 s.", "Our DFT code, r²SCAN relaxation (10 atoms, 196 k-points, 4 steps): 6 s on 16 vCPUs (AMD EPYC).", "Our DFT code, r²SCAN single point with band energies (10 atoms, 256 k-points, bands at 121 k-points): 15 s on 16 vCPUs (AMD EPYC).", "Our DFT code, r²SCAN single point with density of states (10 atoms, 147 k-points, 1,176-point k-mesh for the density of states): 11 s on 16 vCPUs (AMD EPYC).", "Our DFT code, r²SCAN+SOC single point with density of states (10 atoms, 147 k-points, 1,176-point k-mesh for the density of states): 37 s on 16 vCPUs (AMD EPYC).", "Together these used 55 vCPU-minutes."]}}